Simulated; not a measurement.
{"formula": "Sr4Bi2S", "space_group": "Cmce", "property": "infrared spectrum", "method": {"name": "r²SCAN+rVV10, from the harmonic vibrations at Γ and the Born charges, with the response to a field in r²SCAN", "program": "dft", "known_error": "In our tests of r²SCAN on 200 measured infrared and Raman lines of 41 crystals, half of the frequencies were within 1.6% and nine in ten within 7%, soft ones worst, but no intensity was compared with a measurement."}, "notes": ["By symmetry, the optical modes are 5Ag + 4B1g + 3B2g + 6B3g, seen in Raman spectra alone; 7B1u + 6B2u + 4B3u, seen in infrared spectra alone; and 4Au, seen in neither.", "Only a few kinds of bond are examined in naming a mode's motion, so it may also stretch others.", "The lines are at their harmonic, transverse frequencies. Stability away from Γ wasn't calculated. Intensities are areas, averaged over directions and for a mole of the formula as it's written. A relative one has the largest as 100, and is null where symmetry forbids the line. Brackets give the direction of the field that is absorbed. Only the main shares of the kinetic energy are given.", "The remaining notes are on the crystal's structure and ground state.", "The ground state's two gaps alone don't show whether spin–orbit coupling has inverted the bands.", "Without spin–orbit coupling, the gap in r²SCAN+rVV10 of a compound of Pb, Bi or Po can be far wider than the real one, as it is in PbTe and Bi₂Te₃.", "With spin–orbit coupling a gap in r²SCAN+rVV10 is usually too narrow, unless the bands are inverted, so it needn't be nearer the real one than the gap without."], "caution": "Some of these results are doubtful; see the notes after them.", "values": {"infrared_active_lines": 17, "strongest_line_cm-1": 309, "its_intensity_km_per_mol": 360, "total_intensity_km_per_mol": 1806, "highest_polar_longitudinal_frequency_cm-1": 322, "lines": [{"frequency_cm-1": 22, "symmetry": "B3u (∥ a)", "relative_intensity": 43, "raman_active": false, "kinetic_energy": "Sr 78%, Bi 22%"}, {"frequency_cm-1": 25, "symmetry": "B1g", "relative_intensity": null, "raman_active": true, "kinetic_energy": "Sr 68%, Bi 32%"}, {"frequency_cm-1": 31, "symmetry": "B2g", "relative_intensity": null, "raman_active": true, "kinetic_energy": "Sr 68%, Bi 32%"}, {"frequency_cm-1": 38, "symmetry": "Au", "relative_intensity": null, "raman_active": false, "kinetic_energy": "Sr 72%, Bi 28%"}, {"frequency_cm-1": 50, "symmetry": "B1g", "relative_intensity": null, "raman_active": true, "kinetic_energy": "Sr 92%"}, {"frequency_cm-1": 51, "symmetry": "Au", "relative_intensity": null, "raman_active": false, "kinetic_energy": "Bi 58%, Sr 42%"}, {"frequency_cm-1": 52, "symmetry": "B1u (∥ c)", "relative_intensity": 4, "raman_active": false, "kinetic_energy": "Bi 76%, Sr 21%"}, {"frequency_cm-1": 53, "symmetry": "B3g", "relative_intensity": null, "raman_active": true, "kinetic_energy": "Bi 78%, Sr 22%"}, {"frequency_cm-1": 56, "symmetry": "Ag", "relative_intensity": null, "raman_active": true, "kinetic_energy": "Bi 66%, Sr 34%"}, {"frequency_cm-1": 56, "symmetry": "B1g", "relative_intensity": null, "raman_active": true, "kinetic_energy": "Bi 60%, Sr 40%"}, {"frequency_cm-1": 62, "symmetry": "B2g", "relative_intensity": null, "raman_active": true, "kinetic_energy": "Bi 68%, Sr 32%"}, {"frequency_cm-1": 64, "symmetry": "B3g", "relative_intensity": null, "raman_active": true, "kinetic_energy": "Bi 87%"}, {"frequency_cm-1": 68, "symmetry": "Ag", "relative_intensity": null, "raman_active": true, "kinetic_energy": "Sr 73%, Bi 27%"}, {"frequency_cm-1": 69, "symmetry": "B2u (∥ b)", "relative_intensity": 0, "raman_active": false, "kinetic_energy": "Bi 88%"}, {"frequency_cm-1": 69, "symmetry": "Au", "relative_intensity": null, "raman_active": false, "kinetic_energy": "Sr 86%"}, {"frequency_cm-1": 75, "symmetry": "B3u (∥ a)", "relative_intensity": 39, "raman_active": false, "kinetic_energy": "Sr 78%, Bi 22%"}, {"frequency_cm-1": 77, "symmetry": "Ag", "relative_intensity": null, "raman_active": true, "kinetic_energy": "Bi 82%, Sr 18%"}, {"frequency_cm-1": 80, "symmetry": "B1u (∥ c)", "relative_intensity": 11, "raman_active": false, "kinetic_energy": "Sr 83%"}, {"frequency_cm-1": 83, "symmetry": "B2u (∥ b)", "relative_intensity": 19, "raman_active": false, "kinetic_energy": "Sr 67%, Bi 31%"}, {"frequency_cm-1": 83, "symmetry": "B2g", "relative_intensity": null, "raman_active": true, "kinetic_energy": "Sr 100%"}, {"frequency_cm-1": 90, "symmetry": "B1u (∥ c)", "relative_intensity": 29, "raman_active": false, "kinetic_energy": "Sr 56%, Bi 42%"}, {"frequency_cm-1": 95, "symmetry": "B3u (∥ a)", "relative_intensity": 14, "raman_active": false, "kinetic_energy": "Sr 75%, S 21%"}, {"frequency_cm-1": 98, "symmetry": "B3g", "relative_intensity": null, "raman_active": true, "kinetic_energy": "Sr 80%, Bi 20%"}, {"frequency_cm-1": 100, "symmetry": "Ag", "relative_intensity": null, "raman_active": true, "kinetic_energy": "Sr 81%, Bi 19%"}, {"frequency_cm-1": 104, "symmetry": "B2u (∥ b)", "relative_intensity": 24, "raman_active": false, "kinetic_energy": "Sr 79%, Bi 21%"}, {"frequency_cm-1": 115, "symmetry": "B1u (∥ c)", "relative_intensity": 0, "raman_active": false, "kinetic_energy": "Sr 71%, Bi 16%"}, {"frequency_cm-1": 125, "symmetry": "B1u (∥ c)", "relative_intensity": 47, "raman_active": false, "kinetic_energy": "Sr 85%"}, {"frequency_cm-1": 125, "symmetry": "B3g", "relative_intensity": null, "raman_active": true, "kinetic_energy": "Sr 87%"}, {"frequency_cm-1": 129, "symmetry": "Ag", "relative_intensity": null, "raman_active": true, "kinetic_energy": "Sr 94%"}, {"frequency_cm-1": 130, "symmetry": "B3g", "relative_intensity": null, "raman_active": true, "kinetic_energy": "Sr 97%"}, {"frequency_cm-1": 134, "symmetry": "B2u (∥ b)", "relative_intensity": 6, "raman_active": false, "kinetic_energy": "Sr 91%"}, {"frequency_cm-1": 162, "symmetry": "B1g", "relative_intensity": null, "raman_active": true, "kinetic_energy": "Sr 100%", "motion": "stretches Sr–S"}, {"frequency_cm-1": 165, "symmetry": "B2u (∥ b)", "relative_intensity": 81, "raman_active": false, "kinetic_energy": "S 92%", "motion": "stretches Sr–S"}, {"frequency_cm-1": 166, "symmetry": "B1u (∥ c)", "relative_intensity": 0, "raman_active": false, "kinetic_energy": "S 84%, Sr 15%", "motion": "stretches Sr–S"}, {"frequency_cm-1": 211, "symmetry": "B3g", "relative_intensity": null, "raman_active": true, "kinetic_energy": "Sr 100%", "motion": "stretches Sr–S"}, {"frequency_cm-1": 277, "symmetry": "Au", "relative_intensity": null, "raman_active": false, "kinetic_energy": "S 99%", "motion": "stretches Sr–S"}, {"frequency_cm-1": 294, "symmetry": "B3u (∥ a)", "relative_intensity": 84, "raman_active": false, "kinetic_energy": "S 74%, Sr 26%", "motion": "stretches Sr–S"}, {"frequency_cm-1": 300, "symmetry": "B2u (∥ b)", "relative_intensity": 0, "raman_active": false, "kinetic_energy": "S 99%", "motion": "stretches Sr–S"}, {"frequency_cm-1": 309, "symmetry": "B1u (∥ c)", "relative_intensity": 100, "raman_active": false, "kinetic_energy": "S 75%, Sr 25%", "motion": "stretches Sr–S"}]}, "structure": {"cell": {"a": 7.555, "b": 16.947, "c": 8.195}, "sites": [["Sr", "8e", 0.25, 0.0196, 0.25], ["Sr", "8f", 0, 0.1776, 0.9238], ["Bi", "8f", 0, 0.1327, 0.5249], ["S", "4a", 0, 0, 0]], "relaxed_in": "r²SCAN+rVV10", "starting_structure": "a calculated one from the Alexandria database"}, "ground_state": {"method": "r²SCAN+rVV10", "program": "dft", "energy_above_hull_meV_per_atom": 58, "magnetic_order": "none"}, "notes_on_the_results": {"notes": ["The second strongest line, at 294 cm⁻¹, is 84% as strong as the strongest, so a small error could make them change places.", "The Born charges, as means over directions and each element's atoms, are 2.27 for Sr, −3.02 for Bi and −3.01 for S. A line's dipole needn't follow from the mean Born charges, since their principal values run from 1.74 to 3.03 for Sr.", "The polar mode at 22 cm⁻¹ is so soft that a small error in the forces would move it far.", "Spin–orbit coupling may invert the bands, and these values, which leave it out, could then be far off."]}, "run_times": {"this_property": ["r²SCAN+rVV10 finite-difference Γ-point phonons with their ground state, 2 runs (14 atoms): 4.2 min (48 k-points) and 5.1 min (162 k-points) on 16 vCPUs (Intel Xeon).", "r²SCAN DFPT permittivity and Born charges with their ground state (14 atoms, 48 k-points, 6×6×6 k-mesh for the density and further k-points of its own for the field's response): 2.5 min on 16 vCPUs (Intel Xeon).", "Together these used 3.1 vCPU-hours."]}}